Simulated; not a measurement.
{"formula": "V2O3F", "space_group": "Amm2", "property": "relaxed structure and formation energy", "method": {"name": "r²SCAN+U (U = 1 eV on V)", "program": "dft", "known_error": "On oxides and halides with a U in our tests, it missed measured formation enthalpies by 0.03 eV per atom and volumes by 1% on average. Its competing phases and elements may have used any of our builds. Put on one zero, their energies agreed within 0.13 meV per atom in nine of ten, but about one magnetic run in fifty ended in another state."}, "notes": ["A learned potential took the relaxation's first steps, and DFT finished it. No distortion of lower symmetry was looked for, except any that an order of spins or orbitals brings, so the crystal may be unstable against one.", "The hull is built from a list of measured and predicted phases of these elements, in the same method. Most of those were relaxed by a learned potential and then loosely by DFT, which in a few left the potential's cell as it was.", "The energies of the metals with a U, and of O₂, F₂ and Cl₂, each have a shift that is fitted to measured formation enthalpies.", "In our tests on fluorides of Cr and Co, the method favoured the metal's higher valence by about 0.2 eV per metal atom, which bears on the energy above the hull.", "A label such as V1 counts that element's sites, in the structure's order.", "The formation energy is relative to V's fitted energy, O₂'s fitted energy and F₂'s fitted energy.", "In our tests on oxides, the gap in r²SCAN with a U missed measured ones by 0.5 eV on average, and was about as often too wide as too narrow.", "r²SCAN+U can choose the wrong magnetic order, or give one to a crystal that really has none."], "caution": "Some of these results are doubtful; see the notes after them.", "values": {"formation_energy_eV_per_atom": -2.668, "energy_above_hull_meV_per_atom": 1, "band_gap_eV": 0.77, "gap_is_direct": false, "least_direct_gap_eV": 0.82, "density_g_per_cm3": 4.39, "volume_Å3_per_atom": 10.66, "magnetic_order": "ferromagnetic", "kind_of_order_is_decided_in_this_method": true, "net_moment_μB_per_formula_unit": 3.0, "dimensions_of_bonding": 3, "is_polar": true, "nearest_neighbours_Å": {"V–O": 1.73, "V–F": 1.98}, "neighbours": {"V1 and V4": "5 O (1 at 1.73 and 4 at 1.94 Å) and 1 F at 2.49 to 2.50 Å [VO₅ square pyramid]", "V2, V3 and V5": "4 O at 1.93 to 2.00 Å and 2 F at 1.98 to 2.03 Å [VO₄F₂ octahedron, angles 84 to 97°]", "V6": "5 O (1 at 1.74 and 4 at 1.94 Å) and 1 F at 2.47 Å", "O1, O2 and O3": "3 V (1 at 1.73 to 1.74 and 2 at 1.97 to 2.00 Å)", "O4, O5 and O6": "3 V at 1.93 to 1.94 Å", "F1, F2 and F3": "3 V (2 at 1.98 to 2.03 and 1 at 2.47 to 2.50 Å, the nearest two 95 to 96° apart)"}, "shortest_distances_of_other_pairs_Å": {"V–V": 2.95}, "lowest_mixture_of_other_formulas": [{"formula": "V3O5F", "space_group": "Pmn2_1", "share_of_atoms": 0.75, "formation_energy_eV_per_atom": -2.609, "structure_is_from": "the Materials Project"}, {"formula": "VOF", "space_group": "Pmn2_1", "share_of_atoms": 0.25, "formation_energy_eV_per_atom": -2.847, "structure_is_from": "our own calculations"}], "energy_above_that_mixture_meV_per_atom": 1}, "measured": ["Measured on V2O3F (rutile, P42/mnm): density 4.57 g/cm³ (X-ray density, X-ray cell)."], "structure": {"cell": {"a": 14.759, "b": 6.277, "c": 6.903}, "sites": [["V", "2a", 0, 0, 0], ["V", "2b", 0.5, 0, 0.4395], ["V", "4c", 0.1, 0, 0.4453], ["V", "4c", 0.1997, 0, 0.8906], ["V", "4c", 0.3003, 0, 0.4462], ["V", "4c", 0.3995, 0, 0.9973], ["O", "2a", 0, 0, 0.2504], ["O", "4c", 0.1999, 0, 0.6403], ["O", "4c", 0.4002, 0, 0.2495], ["O", "4e", 0.5, 0.1935, 0.9501], ["O", "8f", 0.0999, 0.1929, 0.9454], ["O", "8f", 0.2996, 0.193, 0.9444], ["F", "2a", 0, 0, 0.6387], ["F", "4c", 0.2003, 0, 0.2524], ["F", "4c", 0.3996, 0, 0.6397]], "relaxed_in": "r²SCAN+U (U = 1 eV on V)", "before_relaxation": {"source": "a calculated one from the Materials Project", "space_group": "Amm2", "cell": {"a": 14.862, "b": 6.271, "c": 6.759}, "sites": [["V", "2a", 0, 0, 0], ["V", "2b", 0.5, 0, 0.441], ["V", "4c", 0.1002, 0, 0.4531], ["V", "4c", 0.1999, 0, 0.9057], ["V", "4c", 0.3009, 0, 0.4528], ["V", "4c", 0.4003, 0, 0.9934], ["O", "2a", 0, 0, 0.2592], ["O", "4c", 0.2002, 0, 0.6462], ["O", "4c", 0.4009, 0, 0.2572], ["O", "4e", 0.5, 0.1967, 0.9548], ["O", "8f", 0.0999, 0.1955, 0.953], ["O", "8f", 0.2995, 0.196, 0.9514], ["F", "2a", 0, 0, 0.6515], ["F", "4c", 0.2004, 0, 0.2545], ["F", "4c", 0.3995, 0, 0.6522]]}}, "notes_on_the_results": {"notes": ["Through their 5 O and 1 F, V1, V4 and V6 each share edges with 2 V, and corners with 8 V (V–O/F–V 128 to 133°). Through their 4 O and 2 F, V2, V3 and V5 each share edges with 2 V, and corners with 8 V (V–O/F–V 128 to 133°).", "Another structure of this formula, one from the Materials Project in space group Imma, lies 3 meV per atom below the crystal, which counts as a tie, and its volume is about 2% smaller.", "Occupations of the d shells' natural orbitals, out of 1 for each spin, with U = 1 eV on V: V1, majority 0.97, 0.34, 0.32, 0.30 × 2 and minority 0.27, 0.25, 0.18, 0.17, 0.08; V2, majority 0.97, 0.92, 0.29, 0.20, 0.18 and minority 0.23, 0.18, 0.11, 0.08, 0.06; V3, majority 0.98, 0.92, 0.29, 0.20, 0.17 and minority 0.24, 0.17, 0.11, 0.08, 0.06; V4, majority 0.96, 0.34, 0.32, 0.30 × 2 and minority 0.27, 0.25, 0.18, 0.17, 0.08. Other sites are left out.", "The electrons with a U may settle in several states, and this is the lowest that a search found in this cell.", "The band gap is indirect, from the zone-boundary point k = (0.5, 0, 1) to a point near k = (0.5, 0.4, 0). Both edges of the gap belong to the majority spin. The least direct gap within one spin lies at the zone-boundary point k = (0.5, 0, 1). Here k is in the reciprocal axes of the conventional cell."]}, "run_times": {"relaxation_and_ground_state": ["The learned potential PET-OMat, first guess at the structure, which DFT may not use (30 atoms): 12 s on 4 vCPUs (AMD EPYC).", "r²SCAN+U single point, 5 runs (30 atoms): from 25 s (48 k-points, light settings) to 98 s (32 k-points, spin-polarised) on 4 vCPUs (Intel Xeon), summing to 4.3 min.", "r²SCAN+U single point, 58 runs (spin-polarised): from 12 s (30 atoms, 48 k-points, light settings) to 1.8 min (120 atoms, 12 k-points, light settings) on 16 vCPUs, summing to 41 min.", "r²SCAN+U search for the lowest filling of the orbitals, 2 runs (30 atoms, 15 k-points, spin-polarised, light settings): 80 s to 6.2 min each on 4 vCPUs (Intel Xeon).", "r²SCAN+U relaxation, 6 runs (spin-polarised): from 56 s (30 atoms, 64 k-points, 6 steps) to 2.1 min (30 atoms, 64 k-points, 7 steps) on 16 vCPUs (Intel Xeon), summing to 8.6 min.", "r²SCAN+U single point with band energies, 2 runs (30 atoms, 120 k-points, spin-polarised): 64 s (bands at 26 k-points) and 2.4 min (bands at 96 k-points) on 16 vCPUs (Intel Xeon).", "Together these used 15 vCPU-hours."]}}